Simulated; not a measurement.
{"material": "amorphous Zr₀.₆Al₀.₄O₁.₁N₀.₄₇ on GaN", "family": "amorphous insulators on GaN and silicon carbide", "design": {"channel": "GaN", "host": "Zr", "guest": "Al", "share": 0.4, "nitrogen": 0.3}, "what": "one periodic stack of amorphous Zr₀.₆Al₀.₄O₁.₁N₀.₄₇ and GaN(0001), with two interfaces", "formula": "Al18Ga120Zr27H18N144O54", "method": "Quenched from the melt with the learned potential PET-MAD, and partly relaxed in r²SCAN with the channel's inner planes held. The barriers use this stack's line-up, HSE06 edges for the channel, and dielectric-dependent PBE0 edges for the vibrating glass. The channel is two mirrored halves, whose backs are capped with hydrogen and face each other across a gap.", "check_against_measurements": {"summary": "Barriers for holes were compared with 18 photoemission values from three groups, mostly of simple oxides on GaN. A change of insulator within one group's values was 0.63 eV off, against 1.03 eV for predicting no change, but among the metal oxides alone it was hardly better than predicting no change. Barriers for electrons failed the same check (1.6 eV off, no better than no change), and oxynitrides, the interface's own dipole and the other properties are unchecked.", "properties": {"barrier for holes": {"bar": "missed, with an error in a change of 0.63 eV, where 0.5 was allowed and predicting no change gives 1.03", "least_change_taken_as_resolved": "0.65 eV"}}, "failed": {"barrier for electrons": "an error in a change of 1.63 eV, against a bar of 0.50 and 1.60 for predicting no change"}}, "known_limit": "Against 12 measured cases on GaN and SiC, ten of this method's conduction edges were within about 0.8 eV, as often high as low. MgO's was about 3 eV too low, and that of an oxide of Al and Ti 1.5 eV too high. So a change in the barrier for electrons between insulators was no better than predicting none.", "caveats": ["By our own rule, a cell is partly crystallised if its cations' strongest Bragg peak is over half a perfect crystal's. Glassy ones have 0.15 to 0.4 of it, and some lie between.", "The hybrid's gaps of these glasses can miss those of real films by about 2 eV either way. Silica's is 9.9 eV against a measured 8.9 (Afanas'ev and Stesmans, 2000), and MgO's barriers on GaN are 2.3 eV for holes and 0.1 for electrons, against a measured 1.2 and 2.8 (Supardan and colleagues, 2019)."], "against_photoemission": "This very pair wasn't compared. In the check's ZrO₂ on GaN, the insulator's conduction edge over the channel's valence edge is 0.32 eV below one group's measured value, and the barrier for holes is 0.75 eV above one group's measured value. Nitrogen moves the valence edge, and this design may miss by another amount.", "quench_ps": 13.8, "partly_crystallised": false, "strongest_bragg_peak_of_the_cations": 0.253, "barriers_ev": {"electrons": 0.859, "holes": 0.059}, "r2scan_gap_at_one_k_point_ev": 1.915, "largest_force_left_ev_angstrom": 0.091, "structure_from_learned_potential": {"lattice_angstrom": [[9.567, 5.524, 0.0], [-9.567, 5.524, 0.0], [0.0, 0.0, 44.829]], "sites_fractional": [["Ga", 0.0034, 0.5015, 0.6247], ["Ga", 0.175, 0.8347, 0.6296], ["Ga", 0.011, 0.006, 0.6243], ["Ga", 0.174, 0.3355, 0.6228], ["Ga", 0.3346, 0.6663, 0.6251], ["Ga", 0.3401, 0.1719, 0.6254], ["Ga", 0.5055, 0.506, 0.6249], ["Ga", 0.6809, 0.8437, 0.6227], ["Ga", 0.5051, 0.0086, 0.6295], ["Ga", 0.667, 0.3327, 0.6253], ["Ga", 0.8391, 0.6681, 0.6259], ["Ga", 0.8349, 0.1683, 0.6268], ["N", 0.1688, 0.6687, 0.6114], ["N", 0.3381, 0.0026, 0.6127], ["N", 0.1753, 0.1709, 0.6101], ["N", 0.3382, 0.5029, 0.61], ["N", 0.5056, 0.838, 0.6139], ["N", 0.504, 0.3381, 0.6108], ["N", 0.6755, 0.6732, 0.6114], ["N", 0.845, 0.0097, 0.6101], ["N", 0.6705, 0.168, 0.6115], ["N", 0.8356, 0.5005, 0.6117], ["N", 0.0074, 0.8346, 0.6131], ["N", 0.0037, 0.3342, 0.6121], ["Ga", 0.1668, 0.6676, 0.5681], ["Ga", 0.3339, 0.9998, 0.5689], ["Ga", 0.1681, 0.167, 0.5671], ["Ga", 0.3342, 0.5006, 0.5671], ["Ga", 0.5003, 0.8347, 0.5687], ["Ga", 0.5001, 0.3335, 0.5677], ["Ga", 0.6679, 0.6671, 0.5676], ["Ga", 0.8355, 0.0022, 0.5671], ["Ga", 0.6666, 0.1662, 0.5682], ["Ga", 0.8332, 0.4998, 0.5679], ["Ga", 0.0017, 0.8332, 0.5687], ["Ga", 0.9998, 0.333, 0.5679], ["N", 0.0, 0.5, 0.5537], ["N", 0.1667, 0.8333, 0.5537], ["N", 0.0, 0.0, 0.5537], ["N", 0.1667, 0.3333, 0.5537], ["N", 0.3333, 0.6667, 0.5537], ["N", 0.3333, 0.1667, 0.5537], ["N", 0.5, 0.5, 0.5537], ["N", 0.6667, 0.8333, 0.5537], ["N", 0.5, 0.0, 0.5537], ["N", 0.6667, 0.3333, 0.5537], ["N", 0.8333, 0.6667, 0.5537], ["N", 0.8333, 0.1667, 0.5537], ["Ga", 0.0, 0.5, 0.51], ["Ga", 0.1667, 0.8333, 0.51], ["Ga", 0.0, 0.0, 0.51], ["Ga", 0.1667, 0.3333, 0.51], ["Ga", 0.3333, 0.6667, 0.51], ["Ga", 0.3333, 0.1667, 0.51], ["Ga", 0.5, 0.5, 0.51], ["Ga", 0.6667, 0.8333, 0.51], ["Ga", 0.5, 0.0, 0.51], ["Ga", 0.6667, 0.3333, 0.51], ["Ga", 0.8333, 0.6667, 0.51], ["Ga", 0.8333, 0.1667, 0.51], ["N", 0.1667, 0.6667, 0.4957], ["N", 0.3333, 1.0, 0.4957], ["N", 0.1667, 0.1667, 0.4957], ["N", 0.3333, 0.5, 0.4957], ["N", 0.5, 0.8333, 0.4957], ["N", 0.5, 0.3333, 0.4957], ["N", 0.6667, 0.6667, 0.4957], ["N", 0.8333, 1.0, 0.4957], ["N", 0.6667, 0.1667, 0.4957], ["N", 0.8333, 0.5, 0.4957], ["N", 0.0, 0.8333, 0.4957], ["N", 1.0, 0.3333, 0.4957], ["Ga", 0.1667, 0.6667, 0.4521], ["Ga", 0.3333, 1.0, 0.4521], ["Ga", 0.1667, 0.1667, 0.4521], ["Ga", 0.3333, 0.5, 0.4521], ["Ga", 0.5, 0.8333, 0.4521], ["Ga", 0.5, 0.3333, 0.4521], ["Ga", 0.6667, 0.6667, 0.4521], ["Ga", 0.8333, 1.0, 0.4521], ["Ga", 0.6667, 0.1667, 0.4521], ["Ga", 0.8333, 0.5, 0.4521], ["Ga", 0.0, 0.8333, 0.4521], ["Ga", 1.0, 0.3333, 0.4521], ["N", 0.0, 0.5, 0.4378], ["N", 0.1667, 0.8333, 0.4378], ["N", 0.0, 0.0, 0.4378], ["N", 0.1667, 0.3333, 0.4378], ["N", 0.3333, 0.6667, 0.4378], ["N", 0.3333, 0.1667, 0.4378], ["N", 0.5, 0.5, 0.4378], ["N", 0.6667, 0.8333, 0.4378], ["N", 0.5, 0.0, 0.4378], ["N", 0.6667, 0.3333, 0.4378], ["N", 0.8333, 0.6667, 0.4378], ["N", 0.8333, 0.1667, 0.4378], ["Ga", 0.0, 0.5, 0.3941], ["Ga", 0.1667, 0.8333, 0.3941], ["Ga", 0.0, 0.0, 0.3941], ["Ga", 0.1667, 0.3333, 0.3941], ["Ga", 0.3333, 0.6667, 0.3941], ["Ga", 0.3333, 0.1667, 0.3941], ["Ga", 0.5, 0.5, 0.3941], ["Ga", 0.6667, 0.8333, 0.3941], ["Ga", 0.5, 0.0, 0.3941], ["Ga", 0.6667, 0.3333, 0.3941], ["Ga", 0.8333, 0.6667, 0.3941], ["Ga", 0.8333, 0.1667, 0.3941], ["N", 0.1667, 0.6667, 0.3799], ["N", 0.3333, 1.0, 0.3799], ["N", 0.1667, 0.1667, 0.3799], ["N", 0.3333, 0.5, 0.3799], ["N", 0.5, 0.8333, 0.3799], ["N", 0.5, 0.3333, 0.3799], ["N", 0.6667, 0.6667, 0.3799], ["N", 0.8333, 1.0, 0.3799], ["N", 0.6667, 0.1667, 0.3799], ["N", 0.8333, 0.5, 0.3799], ["N", 0.0, 0.8333, 0.3799], ["N", 1.0, 0.3333, 0.3799], ["H", 0.3333, 1.0, 0.3571], ["H", 0.1667, 0.1667, 0.3571], ["H", 0.3333, 0.5, 0.3571], ["H", 0.5, 0.8333, 0.3571], ["H", 0.6667, 0.6667, 0.3571], ["H", 0.6667, 0.1667, 0.3571], ["H", 0.8333, 0.5, 0.3571], ["H", 0.0, 0.8333, 0.3571], ["H", 1.0, 0.3333, 0.3571], ["Ga", 0.9956, 0.4996, 0.9999], ["Ga", 0.1595, 0.8304, 0.9996], ["Ga", 0.9957, 0.9983, 0.9995], ["Ga", 0.1583, 0.3322, 0.0004], ["Ga", 0.3241, 0.6631, 0.0029], ["Ga", 0.3276, 0.1679, 0.9995], ["Ga", 0.4879, 0.4952, 0.0026], ["Ga", 0.6512, 0.8275, 0.9944], ["Ga", 0.4942, 0.999, 0.001], ["Ga", 0.6577, 0.335, 0.0011], ["Ga", 0.8274, 0.6706, 0.9985], ["Ga", 0.8255, 0.1671, 0.001], ["N", 0.1595, 0.6664, 0.0151], ["N", 0.3262, 0.999, 0.013], ["N", 0.1603, 0.1647, 0.0146], ["N", 0.3231, 0.4967, 0.0161], ["N", 0.4944, 0.832, 0.0141], ["N", 0.4922, 0.3315, 0.0155], ["N", 0.6588, 0.6667, 0.0127], ["N", 0.8229, 0.9944, 0.011], ["N", 0.6593, 0.168, 0.0149], ["N", 0.8277, 0.5027, 0.0125], ["N", 0.9944, 0.8319, 0.0142], ["N", 0.9913, 0.3321, 0.0153], ["Ga", 0.1655, 0.6667, 0.0584], ["Ga", 0.3322, 1.0, 0.0575], ["Ga", 0.1661, 0.1665, 0.0578], ["Ga", 0.3317, 0.4991, 0.0589], ["Ga", 0.5007, 0.8334, 0.0577], ["Ga", 0.4988, 0.3326, 0.0586], ["Ga", 0.6663, 0.6678, 0.0571], ["Ga", 0.8316, 0.9985, 0.0566], ["Ga", 0.666, 0.1671, 0.0583], ["Ga", 0.8331, 0.5009, 0.0573], ["Ga", 0.9995, 0.8331, 0.0577], ["Ga", 0.9994, 0.3335, 0.0582], ["N", 0.0, 0.5, 0.0722], ["N", 0.1667, 0.8333, 0.0722], ["N", 0.0, 0.0, 0.0722], ["N", 0.1667, 0.3333, 0.0722], ["N", 0.3333, 0.6667, 0.0722], ["N", 0.3333, 0.1667, 0.0722], ["N", 0.5, 0.5, 0.0722], ["N", 0.6667, 0.8333, 0.0722], ["N", 0.5, 0.0, 0.0722], ["N", 0.6667, 0.3333, 0.0722], ["N", 0.8333, 0.6667, 0.0722], ["N", 0.8333, 0.1667, 0.0722], ["Ga", 0.0, 0.5, 0.1159], ["Ga", 0.1667, 0.8333, 0.1159], ["Ga", 0.0, 0.0, 0.1159], ["Ga", 0.1667, 0.3333, 0.1159], ["Ga", 0.3333, 0.6667, 0.1159], ["Ga", 0.3333, 0.1667, 0.1159], ["Ga", 0.5, 0.5, 0.1159], ["Ga", 0.6667, 0.8333, 0.1159], ["Ga", 0.5, 0.0, 0.1159], ["Ga", 0.6667, 0.3333, 0.1159], ["Ga", 0.8333, 0.6667, 0.1159], ["Ga", 0.8333, 0.1667, 0.1159], ["N", 0.1667, 0.6667, 0.1301], ["N", 0.3333, 1.0, 0.1301], ["N", 0.1667, 0.1667, 0.1301], ["N", 0.3333, 0.5, 0.1301], ["N", 0.5, 0.8333, 0.1301], ["N", 0.5, 0.3333, 0.1301], ["N", 0.6667, 0.6667, 0.1301], ["N", 0.8333, 1.0, 0.1301], ["N", 0.6667, 0.1667, 0.1301], ["N", 0.8333, 0.5, 0.1301], ["N", 0.0, 0.8333, 0.1301], ["N", 1.0, 0.3333, 0.1301], ["Ga", 0.1667, 0.6667, 0.1738], ["Ga", 0.3333, 1.0, 0.1738], ["Ga", 0.1667, 0.1667, 0.1738], ["Ga", 0.3333, 0.5, 0.1738], ["Ga", 0.5, 0.8333, 0.1738], ["Ga", 0.5, 0.3333, 0.1738], ["Ga", 0.6667, 0.6667, 0.1738], ["Ga", 0.8333, 1.0, 0.1738], ["Ga", 0.6667, 0.1667, 0.1738], ["Ga", 0.8333, 0.5, 0.1738], ["Ga", 0.0, 0.8333, 0.1738], ["Ga", 1.0, 0.3333, 0.1738], ["N", 0.0, 0.5, 0.1881], ["N", 0.1667, 0.8333, 0.1881], ["N", 0.0, 0.0, 0.1881], ["N", 0.1667, 0.3333, 0.1881], ["N", 0.3333, 0.6667, 0.1881], ["N", 0.3333, 0.1667, 0.1881], ["N", 0.5, 0.5, 0.1881], ["N", 0.6667, 0.8333, 0.1881], ["N", 0.5, 0.0, 0.1881], ["N", 0.6667, 0.3333, 0.1881], ["N", 0.8333, 0.6667, 0.1881], ["N", 0.8333, 0.1667, 0.1881], ["Ga", 0.0, 0.5, 0.2317], ["Ga", 0.1667, 0.8333, 0.2317], ["Ga", 0.0, 0.0, 0.2317], ["Ga", 0.1667, 0.3333, 0.2317], ["Ga", 0.3333, 0.6667, 0.2317], ["Ga", 0.3333, 0.1667, 0.2317], ["Ga", 0.5, 0.5, 0.2317], ["Ga", 0.6667, 0.8333, 0.2317], ["Ga", 0.5, 0.0, 0.2317], ["Ga", 0.6667, 0.3333, 0.2317], ["Ga", 0.8333, 0.6667, 0.2317], ["Ga", 0.8333, 0.1667, 0.2317], ["N", 0.1667, 0.6667, 0.246], ["N", 0.3333, 1.0, 0.246], ["N", 0.1667, 0.1667, 0.246], ["N", 0.3333, 0.5, 0.246], ["N", 0.5, 0.8333, 0.246], ["N", 0.5, 0.3333, 0.246], ["N", 0.6667, 0.6667, 0.246], ["N", 0.8333, 1.0, 0.246], ["N", 0.6667, 0.1667, 0.246], ["N", 0.8333, 0.5, 0.246], ["N", 0.0, 0.8333, 0.246], ["N", 1.0, 0.3333, 0.246], ["H", 0.3333, 1.0, 0.2688], ["H", 0.1667, 0.1667, 0.2688], ["H", 0.3333, 0.5, 0.2688], ["H", 0.5, 0.8333, 0.2688], ["H", 0.6667, 0.6667, 0.2688], ["H", 0.6667, 0.1667, 0.2688], ["H", 0.8333, 0.5, 0.2688], ["H", 0.0, 0.8333, 0.2688], ["H", 1.0, 0.3333, 0.2688], ["Al", 0.8033, 0.8854, 0.8115], ["Al", 0.4651, 0.7334, 0.7925], ["O", 0.2456, 0.619, 0.8498], ["O", 0.3357, 0.5498, 0.7907], ["O", 0.9912, 0.1665, 0.9068], ["N", 0.8498, 0.8496, 0.7187], ["N", 0.1958, 0.3597, 0.8358], ["N", 0.5902, 0.5574, 0.725], ["O", 0.5134, 0.0058, 0.9599], ["N", 0.3925, 0.243, 0.8291], ["Zr", 0.3078, 0.8173, 0.8431], ["Zr", 0.1814, 0.6644, 0.9304], ["N", 0.1271, 0.8825, 0.7695], ["O", 0.3194, 0.6519, 0.9615], ["O", 0.6219, 0.8398, 0.8119], ["O", 0.9023, 0.3113, 0.7256], ["O", 0.6697, 0.168, 0.854], ["O", 0.5046, 0.2036, 0.9018], ["O", 0.7501, 0.895, 0.6646], ["Zr", 0.2439, 0.4603, 0.8812], ["O", 0.7624, 0.4424, 0.7115], ["Al", 0.5207, 0.8603, 0.7305], ["O", 0.8103, 0.3366, 0.9098], ["O", 0.5754, 0.5644, 0.8473], ["O", 0.1176, 0.0716, 0.8473], ["O", 0.3393, 0.1796, 0.6676], ["Zr", 0.2237, 0.6874, 0.6995], ["O", 0.1378, 0.1234, 0.7857], ["O", 0.7178, 0.1343, 0.8025], ["Zr", 0.0426, 0.9873, 0.7485], ["Al", 0.441, 0.6135, 0.9434], ["O", 0.8294, 0.6518, 0.6682], ["O", 0.9838, 0.4828, 0.667], ["N", 0.406, 0.0679, 0.7844], ["O", 0.0243, 0.9913, 0.9583], ["O", 0.8339, 0.7138, 0.9572], ["Al", 0.3342, 0.4885, 0.6831], ["N", 0.9411, 0.4132, 0.8417], ["Zr", 0.9998, 0.3097, 0.6888], ["Zr", 0.0109, 0.8316, 0.9294], ["N", 0.8442, 0.7424, 0.8084], ["O", 0.0322, 0.5926, 0.7879], ["N", 0.5252, 0.0284, 0.6722], ["O", 0.2951, 0.6123, 0.6645], ["Zr", 0.5316, 0.38, 0.6944], ["N", 0.0939, 0.48, 0.9023], ["N", 0.8261, 0.1593, 0.6706], ["Al", 0.6723, 0.0127, 0.8338], ["N", 0.8662, 0.9885, 0.7755], ["O", 0.5294, 0.743, 0.7561], ["N", 0.5069, 0.5239, 0.6665], ["Zr", 0.1615, 0.1757, 0.9361], ["N", 0.6126, 0.5563, 0.9139], ["O", 0.3853, 0.6026, 0.9066], ["Zr", 0.6835, 0.22, 0.7058], ["O", 0.3337, 0.3444, 0.7088], ["Zr", 0.4063, 0.4295, 0.8188], ["Al", 0.5108, 0.8866, 0.9325], ["Al", 0.9084, 0.9927, 0.6902], ["O", 0.8064, 0.1919, 0.96], ["O", 0.0278, 0.153, 0.7112], ["Al", 0.3038, 0.8926, 0.7669], ["O", 0.3301, 0.192, 0.9582], ["O", 0.5424, 0.7897, 0.6966], ["O", 0.7082, 0.2852, 0.757], ["Al", 0.7672, 0.2907, 0.8266], ["Zr", 0.236, 0.0414, 0.809], ["N", 0.8306, 0.8115, 0.8981], ["Zr", 0.7247, 0.6993, 0.7615], ["Zr", 0.6786, 0.7054, 0.6915], ["N", 0.8499, 0.0245, 0.8408], ["O", 0.1817, 0.3306, 0.666], ["O", 0.4521, 0.4802, 0.962], ["O", 0.274, 0.5326, 0.7176], ["N", 0.3494, 0.8574, 0.7291], ["Zr", 0.9503, 0.0083, 0.8792], ["Al", 0.5264, 0.0637, 0.8772], ["O", 0.1925, 0.0505, 0.7155], ["Zr", 0.0347, 0.1793, 0.8144], ["Al", 0.0069, 0.7407, 0.7953], ["Zr", 0.5308, 0.2723, 0.7793], ["O", 0.0451, 0.0378, 0.6647], ["O", 0.029, 0.6046, 0.7175], ["Al", 0.715, 0.728, 0.9321], ["O", 0.6447, 0.3235, 0.666], ["N", 0.9963, 0.3084, 0.7856], ["Al", 0.7129, 0.5607, 0.8221], ["O", 0.6114, 0.0263, 0.9072], ["O", 0.7963, 0.5629, 0.86], ["Zr", 0.8971, 0.4751, 0.7528], ["N", 0.6033, 0.7912, 0.9501], ["O", 0.14, 0.8019, 0.9578], ["N", 0.6753, 0.0365, 0.7248], ["N", 0.5808, 0.5417, 0.7881], ["Zr", 0.9206, 0.4927, 0.881], ["O", 0.511, 0.9142, 0.8531], ["O", 0.3506, 0.8217, 0.9129], ["Zr", 0.4035, 0.4891, 0.749], ["Zr", 0.3439, 0.0086, 0.6946], ["Zr", 0.6503, 0.19, 0.9352], ["Al", 0.6983, 0.6271, 0.879], ["Zr", 0.816, 0.1416, 0.7632], ["O", 0.7007, 0.3929, 0.8101], ["Zr", 0.1097, 0.4839, 0.8132], ["O", 0.3747, 0.3181, 0.7691], ["O", 0.4965, 0.2001, 0.7187], ["O", 0.8554, 0.6268, 0.7582], ["Zr", 0.9823, 0.3263, 0.9348], ["Zr", 0.3082, 0.1645, 0.872], ["O", 0.6231, 0.3296, 0.9595], ["Al", 0.8992, 0.5608, 0.6881], ["O", 0.3482, 0.004, 0.8639], ["O", 0.1263, 0.01, 0.9031], ["N", 0.127, 0.3109, 0.9593], ["O", 0.142, 0.8287, 0.8256], ["Al", 0.6516, 0.9729, 0.6829], ["N", 0.3082, 0.3109, 0.901], ["O", 0.3485, 0.8, 0.7965], ["N", 0.2083, 0.8268, 0.6711], ["Al", 0.1932, 0.1783, 0.6896], ["O", 0.0336, 0.6893, 0.9035], ["O", 0.0158, 0.5025, 0.959], ["Zr", 0.4914, 0.3634, 0.9293]]}, "structure_after_r2scan": {"lattice_angstrom": [[9.567, 5.524, 0.0], [-9.567, 5.524, 0.0], [0.0, 0.0, 44.829]], "sites_fractional": [["Ga", 0.0043, 0.5005, 0.6253], ["Ga", 0.1755, 0.8333, 0.6298], ["Ga", 0.0114, 0.0043, 0.6244], ["Ga", 0.1746, 0.3341, 0.6232], ["Ga", 0.335, 0.6644, 0.6254], ["Ga", 0.3404, 0.1703, 0.626], ["Ga", 0.5059, 0.5039, 0.6258], ["Ga", 0.6824, 0.8425, 0.6233], ["Ga", 0.5059, 0.0075, 0.6301], ["Ga", 0.6666, 0.331, 0.6258], ["Ga", 0.8393, 0.666, 0.6263], ["Ga", 0.8342, 0.1674, 0.627], ["N", 0.1695, 0.6673, 0.6115], ["N", 0.3387, 0.0017, 0.6129], ["N", 0.1758, 0.1697, 0.6103], ["N", 0.3389, 0.5012, 0.6102], ["N", 0.5069, 0.8365, 0.6141], ["N", 0.5041, 0.3365, 0.6111], ["N", 0.6758, 0.6718, 0.6117], ["N", 0.8456, 0.0087, 0.6104], ["N", 0.6702, 0.1672, 0.6115], ["N", 0.8361, 0.4987, 0.6119], ["N", 0.0072, 0.8329, 0.613], ["N", 0.0045, 0.3333, 0.6123], ["Ga", 0.1668, 0.6674, 0.5682], ["Ga", 0.3341, 0.9999, 0.5691], ["Ga", 0.1684, 0.167, 0.5673], ["Ga", 0.3344, 0.5004, 0.5674], ["Ga", 0.5005, 0.8347, 0.569], ["Ga", 0.5001, 0.3334, 0.568], ["Ga", 0.6679, 0.6669, 0.5679], ["Ga", 0.8356, 0.0022, 0.5673], ["Ga", 0.6665, 0.1662, 0.5684], ["Ga", 0.8332, 0.4995, 0.5682], ["Ga", 0.0016, 0.8328, 0.5688], ["Ga", 0.9999, 0.333, 0.5682], ["N", 0.0, 0.5, 0.5537], ["N", 0.1667, 0.8333, 0.5537], ["N", 0.0, 0.0, 0.5537], ["N", 0.1667, 0.3333, 0.5537], ["N", 0.3333, 0.6667, 0.5537], ["N", 0.3333, 0.1667, 0.5537], ["N", 0.5, 0.5, 0.5537], ["N", 0.6667, 0.8333, 0.5537], ["N", 0.5, 0.0, 0.5537], ["N", 0.6667, 0.3333, 0.5537], ["N", 0.8333, 0.6667, 0.5537], ["N", 0.8333, 0.1667, 0.5537], ["Ga", 0.0, 0.5, 0.51], ["Ga", 0.1667, 0.8333, 0.51], ["Ga", 0.0, 0.0, 0.51], ["Ga", 0.1667, 0.3333, 0.51], ["Ga", 0.3333, 0.6667, 0.51], ["Ga", 0.3333, 0.1667, 0.51], ["Ga", 0.5, 0.5, 0.51], ["Ga", 0.6667, 0.8333, 0.51], ["Ga", 0.5, 0.0, 0.51], ["Ga", 0.6667, 0.3333, 0.51], ["Ga", 0.8333, 0.6667, 0.51], ["Ga", 0.8333, 0.1667, 0.51], ["N", 0.1667, 0.6667, 0.4957], ["N", 0.3333, 1.0, 0.4957], ["N", 0.1667, 0.1667, 0.4957], ["N", 0.3333, 0.5, 0.4957], ["N", 0.5, 0.8333, 0.4957], ["N", 0.5, 0.3333, 0.4957], ["N", 0.6667, 0.6667, 0.4957], ["N", 0.8333, 1.0, 0.4957], ["N", 0.6667, 0.1667, 0.4957], ["N", 0.8333, 0.5, 0.4957], ["N", 0.0, 0.8333, 0.4957], ["N", 1.0, 0.3333, 0.4957], ["Ga", 0.1667, 0.6667, 0.4521], ["Ga", 0.3333, 1.0, 0.4521], ["Ga", 0.1667, 0.1667, 0.4521], ["Ga", 0.3333, 0.5, 0.4521], ["Ga", 0.5, 0.8333, 0.4521], ["Ga", 0.5, 0.3333, 0.4521], ["Ga", 0.6667, 0.6667, 0.4521], ["Ga", 0.8333, 1.0, 0.4521], ["Ga", 0.6667, 0.1667, 0.4521], ["Ga", 0.8333, 0.5, 0.4521], ["Ga", 0.0, 0.8333, 0.4521], ["Ga", 1.0, 0.3333, 0.4521], ["N", 0.0, 0.5, 0.4378], ["N", 0.1667, 0.8333, 0.4378], ["N", 0.0, 0.0, 0.4378], ["N", 0.1667, 0.3333, 0.4378], ["N", 0.3333, 0.6667, 0.4378], ["N", 0.3333, 0.1667, 0.4378], ["N", 0.5, 0.5, 0.4378], ["N", 0.6667, 0.8333, 0.4378], ["N", 0.5, 0.0, 0.4378], ["N", 0.6667, 0.3333, 0.4378], ["N", 0.8333, 0.6667, 0.4378], ["N", 0.8333, 0.1667, 0.4378], ["Ga", 0.0, 0.5, 0.3941], ["Ga", 0.1667, 0.8333, 0.3941], ["Ga", 0.0, 0.0, 0.3941], ["Ga", 0.1667, 0.3333, 0.3941], ["Ga", 0.3333, 0.6667, 0.3941], ["Ga", 0.3333, 0.1667, 0.3941], ["Ga", 0.5, 0.5, 0.3941], ["Ga", 0.6667, 0.8333, 0.3941], ["Ga", 0.5, 0.0, 0.3941], ["Ga", 0.6667, 0.3333, 0.3941], ["Ga", 0.8333, 0.6667, 0.3941], ["Ga", 0.8333, 0.1667, 0.3941], ["N", 0.1667, 0.6667, 0.3799], ["N", 0.3333, 1.0, 0.3799], ["N", 0.1667, 0.1667, 0.3799], ["N", 0.3333, 0.5, 0.3799], ["N", 0.5, 0.8333, 0.3799], ["N", 0.5, 0.3333, 0.3799], ["N", 0.6667, 0.6667, 0.3799], ["N", 0.8333, 1.0, 0.3799], ["N", 0.6667, 0.1667, 0.3799], ["N", 0.8333, 0.5, 0.3799], ["N", 0.0, 0.8333, 0.3799], ["N", 1.0, 0.3333, 0.3799], ["H", 0.3333, 1.0, 0.3571], ["H", 0.1667, 0.1667, 0.3571], ["H", 0.3333, 0.5, 0.3571], ["H", 0.5, 0.8333, 0.3571], ["H", 0.6667, 0.6667, 0.3571], ["H", 0.6667, 0.1667, 0.3571], ["H", 0.8333, 0.5, 0.3571], ["H", 0.0, 0.8333, 0.3571], ["H", 1.0, 0.3333, 0.3571], ["Ga", 0.9995, 0.4991, 0.9988], ["Ga", 0.1615, 0.8281, 0.999], ["Ga", 0.9977, 0.9962, 0.9995], ["Ga", 0.1591, 0.3302, 0.9999], ["Ga", 0.3272, 0.6631, 0.0023], ["Ga", 0.3289, 0.1674, 0.9997], ["Ga", 0.4883, 0.4943, 0.0029], ["Ga", 0.6524, 0.8272, 0.9947], ["Ga", 0.4955, 0.9988, 0.0014], ["Ga", 0.659, 0.3343, 0.0006], ["Ga", 0.829, 0.6692, 0.9984], ["Ga", 0.8265, 0.1669, 0.0009], ["N", 0.1619, 0.665, 0.0149], ["N", 0.3268, 0.9981, 0.0131], ["N", 0.1616, 0.1634, 0.0147], ["N", 0.3233, 0.4958, 0.0161], ["N", 0.4964, 0.8321, 0.0145], ["N", 0.4939, 0.331, 0.0156], ["N", 0.6604, 0.6659, 0.0127], ["N", 0.8252, 0.9945, 0.0111], ["N", 0.6606, 0.1682, 0.0151], ["N", 0.8305, 0.5016, 0.0121], ["N", 0.9963, 0.8298, 0.0142], ["N", 0.9928, 0.3317, 0.0151], ["Ga", 0.1658, 0.6665, 0.058], ["Ga", 0.3319, 0.9997, 0.0573], ["Ga", 0.1661, 0.1665, 0.0577], ["Ga", 0.3313, 0.499, 0.0587], ["Ga", 0.5006, 0.8332, 0.0578], ["Ga", 0.4991, 0.3325, 0.0585], ["Ga", 0.6666, 0.6677, 0.057], ["Ga", 0.8318, 0.9985, 0.0565], ["Ga", 0.6661, 0.1672, 0.0582], ["Ga", 0.8336, 0.5008, 0.0569], ["Ga", 0.9999, 0.8329, 0.0575], ["Ga", 0.9996, 0.3336, 0.0579], ["N", 0.0, 0.5, 0.0722], ["N", 0.1667, 0.8333, 0.0722], ["N", 0.0, 0.0, 0.0722], ["N", 0.1667, 0.3333, 0.0722], ["N", 0.3333, 0.6667, 0.0722], ["N", 0.3333, 0.1667, 0.0722], ["N", 0.5, 0.5, 0.0722], ["N", 0.6667, 0.8333, 0.0722], ["N", 0.5, 0.0, 0.0722], ["N", 0.6667, 0.3333, 0.0722], ["N", 0.8333, 0.6667, 0.0722], ["N", 0.8333, 0.1667, 0.0722], ["Ga", 0.0, 0.5, 0.1159], ["Ga", 0.1667, 0.8333, 0.1159], ["Ga", 0.0, 0.0, 0.1159], ["Ga", 0.1667, 0.3333, 0.1159], ["Ga", 0.3333, 0.6667, 0.1159], ["Ga", 0.3333, 0.1667, 0.1159], ["Ga", 0.5, 0.5, 0.1159], ["Ga", 0.6667, 0.8333, 0.1159], ["Ga", 0.5, 0.0, 0.1159], ["Ga", 0.6667, 0.3333, 0.1159], ["Ga", 0.8333, 0.6667, 0.1159], ["Ga", 0.8333, 0.1667, 0.1159], ["N", 0.1667, 0.6667, 0.1301], ["N", 0.3333, 1.0, 0.1301], ["N", 0.1667, 0.1667, 0.1301], ["N", 0.3333, 0.5, 0.1301], ["N", 0.5, 0.8333, 0.1301], ["N", 0.5, 0.3333, 0.1301], ["N", 0.6667, 0.6667, 0.1301], ["N", 0.8333, 1.0, 0.1301], ["N", 0.6667, 0.1667, 0.1301], ["N", 0.8333, 0.5, 0.1301], ["N", 0.0, 0.8333, 0.1301], ["N", 1.0, 0.3333, 0.1301], ["Ga", 0.1667, 0.6667, 0.1738], ["Ga", 0.3333, 1.0, 0.1738], ["Ga", 0.1667, 0.1667, 0.1738], ["Ga", 0.3333, 0.5, 0.1738], ["Ga", 0.5, 0.8333, 0.1738], ["Ga", 0.5, 0.3333, 0.1738], ["Ga", 0.6667, 0.6667, 0.1738], ["Ga", 0.8333, 1.0, 0.1738], ["Ga", 0.6667, 0.1667, 0.1738], ["Ga", 0.8333, 0.5, 0.1738], ["Ga", 0.0, 0.8333, 0.1738], ["Ga", 1.0, 0.3333, 0.1738], ["N", 0.0, 0.5, 0.1881], ["N", 0.1667, 0.8333, 0.1881], ["N", 0.0, 0.0, 0.1881], ["N", 0.1667, 0.3333, 0.1881], ["N", 0.3333, 0.6667, 0.1881], ["N", 0.3333, 0.1667, 0.1881], ["N", 0.5, 0.5, 0.1881], ["N", 0.6667, 0.8333, 0.1881], ["N", 0.5, 0.0, 0.1881], ["N", 0.6667, 0.3333, 0.1881], ["N", 0.8333, 0.6667, 0.1881], ["N", 0.8333, 0.1667, 0.1881], ["Ga", 0.0, 0.5, 0.2317], ["Ga", 0.1667, 0.8333, 0.2317], ["Ga", 0.0, 0.0, 0.2317], ["Ga", 0.1667, 0.3333, 0.2317], ["Ga", 0.3333, 0.6667, 0.2317], ["Ga", 0.3333, 0.1667, 0.2317], ["Ga", 0.5, 0.5, 0.2317], ["Ga", 0.6667, 0.8333, 0.2317], ["Ga", 0.5, 0.0, 0.2317], ["Ga", 0.6667, 0.3333, 0.2317], ["Ga", 0.8333, 0.6667, 0.2317], ["Ga", 0.8333, 0.1667, 0.2317], ["N", 0.1667, 0.6667, 0.246], ["N", 0.3333, 1.0, 0.246], ["N", 0.1667, 0.1667, 0.246], ["N", 0.3333, 0.5, 0.246], ["N", 0.5, 0.8333, 0.246], ["N", 0.5, 0.3333, 0.246], ["N", 0.6667, 0.6667, 0.246], ["N", 0.8333, 1.0, 0.246], ["N", 0.6667, 0.1667, 0.246], ["N", 0.8333, 0.5, 0.246], ["N", 0.0, 0.8333, 0.246], ["N", 1.0, 0.3333, 0.246], ["H", 0.3333, 1.0, 0.2688], ["H", 0.1667, 0.1667, 0.2688], ["H", 0.3333, 0.5, 0.2688], ["H", 0.5, 0.8333, 0.2688], ["H", 0.6667, 0.6667, 0.2688], ["H", 0.6667, 0.1667, 0.2688], ["H", 0.8333, 0.5, 0.2688], ["H", 0.0, 0.8333, 0.2688], ["H", 1.0, 0.3333, 0.2688], ["Al", 0.7977, 0.8744, 0.8131], ["Al", 0.4734, 0.7066, 0.7929], ["O", 0.2416, 0.6044, 0.8493], ["O", 0.3139, 0.5272, 0.7886], ["O", 0.9877, 0.1536, 0.9075], ["N", 0.85, 0.84, 0.7195], ["N", 0.1912, 0.3449, 0.8357], ["N", 0.5915, 0.5549, 0.7259], ["O", 0.5149, 0.0065, 0.9607], ["N", 0.3859, 0.2262, 0.8291], ["Zr", 0.3098, 0.8021, 0.8407], ["Zr", 0.196, 0.6526, 0.9283], ["N", 0.1184, 0.8646, 0.7699], ["O", 0.333, 0.6557, 0.9614], ["O", 0.6204, 0.8388, 0.8127], ["O", 0.9004, 0.3031, 0.7255], ["O", 0.66, 0.1561, 0.8548], ["O", 0.4952, 0.1912, 0.902], ["O", 0.7558, 0.8929, 0.6652], ["Zr", 0.2395, 0.4477, 0.8803], ["O", 0.7568, 0.4342, 0.7123], ["Al", 0.5146, 0.8528, 0.7298], ["O", 0.8075, 0.3351, 0.9099], ["O", 0.562, 0.5445, 0.8486], ["O", 0.1126, 0.0542, 0.8474], ["O", 0.3396, 0.1752, 0.6682], ["Zr", 0.214, 0.6774, 0.6991], ["O", 0.1442, 0.115, 0.7859], ["O", 0.7108, 0.1279, 0.8033], ["Zr", 0.0455, 0.9785, 0.7497], ["Al", 0.4532, 0.6098, 0.9412], ["O", 0.8272, 0.646, 0.6684], ["O", 0.9851, 0.4805, 0.6677], ["N", 0.3957, 0.0407, 0.7857], ["O", 0.0277, 0.9818, 0.9589], ["O", 0.8364, 0.706, 0.9569], ["Al", 0.332, 0.4835, 0.6833], ["N", 0.9335, 0.4072, 0.8406], ["Zr", 0.9973, 0.2996, 0.6891], ["Zr", 0.0181, 0.8194, 0.9294], ["N", 0.8389, 0.7317, 0.8103], ["O", 0.0308, 0.5792, 0.7864], ["N", 0.5257, 0.0248, 0.6727], ["O", 0.2924, 0.6063, 0.6643], ["Zr", 0.5308, 0.374, 0.6961], ["N", 0.0874, 0.4626, 0.9008], ["N", 0.8216, 0.158, 0.6703], ["Al", 0.6675, 0.0035, 0.8346], ["N", 0.8635, 0.9744, 0.7765], ["O", 0.5209, 0.7353, 0.7547], ["N", 0.5049, 0.5168, 0.6674], ["Zr", 0.157, 0.1645, 0.9361], ["N", 0.5923, 0.5633, 0.916], ["O", 0.3611, 0.5986, 0.9084], ["Zr", 0.6821, 0.2117, 0.7059], ["O", 0.3318, 0.3381, 0.7101], ["Zr", 0.3968, 0.4113, 0.817], ["Al", 0.5109, 0.8849, 0.934], ["Al", 0.9141, 0.9788, 0.6907], ["O", 0.8035, 0.1917, 0.9604], ["O", 0.0259, 0.1442, 0.7105], ["Al", 0.2938, 0.8671, 0.7677], ["O", 0.3301, 0.1904, 0.9584], ["O", 0.5431, 0.7861, 0.6959], ["O", 0.7074, 0.2737, 0.7579], ["Al", 0.7559, 0.2827, 0.8278], ["Zr", 0.228, 0.0202, 0.811], ["N", 0.8298, 0.7997, 0.8983], ["Zr", 0.7255, 0.7018, 0.762], ["Zr", 0.6758, 0.6992, 0.6922], ["N", 0.8483, 0.0177, 0.8416], ["O", 0.1821, 0.3248, 0.6662], ["O", 0.4453, 0.4722, 0.9629], ["O", 0.269, 0.5263, 0.7172], ["N", 0.3414, 0.8468, 0.7284], ["Zr", 0.9477, 0.9955, 0.8794], ["Al", 0.5162, 0.0434, 0.878], ["O", 0.1924, 0.0445, 0.7161], ["Zr", 0.0323, 0.1633, 0.8148], ["Al", 0.9955, 0.7212, 0.7954], ["Zr", 0.5236, 0.2405, 0.7802], ["O", 0.0492, 0.0315, 0.6648], ["O", 0.0207, 0.6009, 0.7179], ["Al", 0.7219, 0.733, 0.933], ["O", 0.6447, 0.3219, 0.6664], ["N", 0.9917, 0.2901, 0.786], ["Al", 0.7063, 0.5538, 0.8248], ["O", 0.614, 0.0226, 0.9081], ["O", 0.7838, 0.5507, 0.8628], ["Zr", 0.8909, 0.466, 0.7526], ["N", 0.6093, 0.7938, 0.9509], ["O", 0.1459, 0.7937, 0.9578], ["N", 0.6721, 0.0294, 0.725], ["N", 0.5632, 0.5774, 0.79], ["Zr", 0.921, 0.4872, 0.8804], ["O", 0.509, 0.8993, 0.8551], ["O", 0.3544, 0.8307, 0.9135], ["Zr", 0.4009, 0.4874, 0.7491], ["Zr", 0.3412, 0.9997, 0.6951], ["Zr", 0.6477, 0.1874, 0.9346], ["Al", 0.6853, 0.6178, 0.8806], ["Zr", 0.8102, 0.1287, 0.7644], ["O", 0.683, 0.3835, 0.8115], ["Zr", 0.1033, 0.4684, 0.8119], ["O", 0.4004, 0.3255, 0.7715], ["O", 0.4952, 0.1924, 0.7197], ["O", 0.8398, 0.6078, 0.762], ["Zr", 0.9787, 0.3159, 0.9344], ["Zr", 0.311, 0.1547, 0.8725], ["O", 0.6219, 0.329, 0.9592], ["Al", 0.8924, 0.5517, 0.6884], ["O", 0.3429, 0.9905, 0.8614], ["O", 0.1259, 0.9999, 0.9034], ["N", 0.1204, 0.2982, 0.9594], ["O", 0.1351, 0.8062, 0.8254], ["Al", 0.6543, 0.9693, 0.6831], ["N", 0.3072, 0.3027, 0.9013], ["O", 0.3497, 0.7778, 0.7961], ["N", 0.2053, 0.822, 0.6713], ["Al", 0.1944, 0.1733, 0.69], ["O", 0.0412, 0.6804, 0.9035], ["O", 0.0258, 0.4986, 0.9581], ["Zr", 0.4857, 0.3598, 0.93]]}, "definitions": "The barrier for holes is the channel's valence edge less the insulator's, and that for electrons is the insulator's conduction edge less the channel's. By our own rule, the glass's valence edge passes over one filled level for every 20 anions, which in oxides usually puts it 0.2 to 0.7 eV under the highest, and with nitrogen can put it further. Its conduction edge passes over up to as many empty levels that are spread over fewer than ten atoms.", "run_times": ["r²SCAN and HSE06 on the channel's crystal (4 atoms): 11 s on 16 vCPUs (Intel Xeon).", "melt, quench and vibrations of the glass with PET-MAD, 6 runs (110 atoms): 2,442 to 2,514 s each on 4 vCPUs (AMD EPYC).", "r²SCAN relaxation of the glass in the DFT code, 6 runs (110 atoms): 165 to 437 s each on 16 vCPUs (AMD EPYC).", "levels of the glass in the DFT code, once with HSE06 and twice with dielectric-dependent PBE0, 6 runs (110 atoms): 210 to 384 s each on 16 vCPUs (AMD EPYC, Intel Xeon).", "melt and quench of the insulator on the channel with PET-MAD, 10 runs (291 atoms): 692 to 2,044 s each on 16 vCPUs (AMD EPYC, Intel Xeon).", "r²SCAN relaxation of the stack in the DFT code, 10 runs (381 atoms): 351 to 694 s each on 16 vCPUs (AMD EPYC, Intel Xeon)."]}